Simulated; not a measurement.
{"formula": "ZrRu2RhB", "space_group": "P4/mmm", "property": "electric field gradients and quadrupole couplings", "method": {"name": "r²SCAN", "program": "dft", "known_error": "In our tests on 74 crystals, 83 quadrupole couplings of various elements lay typically 10% from the measured ones, and within 25% four times in five, though small ones can be far off."}, "notes": ["The gradients are for atoms at rest. Vzz is the tensor's principal value of largest size. A coupling is the size of eQVzz/h, for the isotope's tabulated quadrupole moment Q (Stone, IAEA, INDC(NDS)-0833, 2021)."], "caution": "Some of these results are doubtful; see the notes after them.", "structure": {"cell": {"a": 4.123, "c": 4.059}, "sites": [["Zr", "1a", 0, 0, 0], ["Ru", "2e", 0, 0.5, 0.5], ["Rh", "1c", 0.5, 0.5, 0], ["B", "1d", 0.5, 0.5, 0.5]], "relaxed_in": "r²SCAN", "starting_structure": "a calculated one from the Alexandria database"}, "values": {"sites": {"Zr": {"Vzz_1e21_V_per_m2": -1.05, "asymmetry": 0.0, "isotope": "91Zr", "quadrupole_coupling_size_MHz": 4.49, "highest_NQR_line_MHz": 1.35}, "Ru": {"Vzz_1e21_V_per_m2": -6.73, "asymmetry": 0.86, "isotope": "101Ru", "quadrupole_coupling_size_MHz": 74.9, "highest_NQR_line_MHz": 20.3}, "Rh": {"Vzz_1e21_V_per_m2": -3.1, "asymmetry": 0.0}, "B": {"Vzz_1e21_V_per_m2": 0.13, "asymmetry": 0.0, "Vzz_axis": "along c (towards a neighbouring Rh)", "isotope": "11B", "quadrupole_coupling_size_MHz": 0.125, "highest_NQR_line_MHz": 0.062}}}, "ground_state": {"method": "r²SCAN", "program": "dft", "energy_above_hull_meV_per_atom": 18, "magnetic_order": "none"}, "notes_on_the_results": {"notes": ["By Löwdin's projections, B's p orbital along the axis of Vzz holds 0.89 electrons, and the two across it 0.89 each on average. These counts move charge from anions to cations, so they compare only between sites with like neighbours, and to about 0.03 electron. In our tests an imbalance of under 0.2 electron followed the gradient poorly.", "At Zr, Ru and Rh, a coarser mesh of k-points may change the gradient by up to a quarter, or by 0.04 × 10²¹ V/m² where it is small.", "Where the asymmetry is near 1, Vzz's sign and axis say little."]}, "run_times": {"this_property": ["r²SCAN single point with electric field gradients, 2 runs (5 atoms): 14 s (2,662 k-points) and 27 s (5,488 k-points) on 4 vCPUs (AMD EPYC).", "r²SCAN single point (5 atoms, 1,296 k-points): 13 s on 4 vCPUs (AMD EPYC).", "Together these used 3.6 vCPU-minutes."]}}